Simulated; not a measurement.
{"formula": "SrCa2Ga", "space_group": "Cmcm", "property": "relaxed structure and formation energy", "method": {"name": "r²SCAN", "program": "dft", "known_error": "On alloys and other crystals with few anions or none in our tests, it missed measured formation enthalpies by 0.05 eV per atom and volumes by 1.5% on average. Its competing phases and elements may have used any of our builds. Put on one zero, their energies agreed within 0.13 meV per atom in nine of ten, but about one magnetic run in fifty ended in another state."}, "notes": ["A learned potential took the relaxation's first steps, and DFT finished it. No distortion of lower symmetry was looked for, except any that an order of spins or orbitals brings, so the crystal may be unstable against one.", "The hull is built from a list of measured and predicted phases of these elements, in the same method. Most of those were relaxed by a learned potential and then loosely by DFT, which in a few left the potential's cell as it was.", "The states at the Fermi level are averaged over about 0.1 eV.", "The formation energy is relative to fcc Sr (ferromagnetic in r²SCAN, unlike the real metal; the moments lower that metal by about 8 meV per Sr atom), fcc Ca and α-Ga.", "Our list of phases has no other structure of this formula, so none was compared."], "caution": "Some of these results are doubtful; see the notes after them.", "values": {"formation_energy_eV_per_atom": -0.281, "energy_above_hull_meV_per_atom": 26, "cohesive_energy_eV_per_atom": 2.48, "band_gap_eV": 0.0, "states_at_fermi_level_per_eV_per_atom": 0.34, "unenhanced_sommerfeld_coefficient_mJ_per_K2_per_mol_of_atoms": 0.81, "density_g_per_cm3": 2.78, "volume_Å3_per_atom": 35.45, "magnetic_order": "ferromagnetic", "kind_of_order_is_decided_in_this_method": false, "net_moment_μB_per_formula_unit": 0.92, "dimensions_of_bonding": 3, "is_polar": false, "nearest_neighbours_Å": {"Ca–Ga": 3.07, "Sr–Ga": 3.3}, "neighbours": {"Sr": "3 Ga (1 at 3.30 and 2 at 3.99 Å) and 10 Ca (4 at 3.89, 2 at 3.99 and 4 at 4.15 Å)", "Ca": "3 Ga (1 at 3.07 and 2 at 3.20 Å), 3 Ca (1 at 3.47 and 2 at 3.58 Å) and 5 Sr (2 at 3.89, 1 at 3.99 and 2 at 4.15 Å) [1 more Ca at 4.09 Å]", "Ga": "6 Ca (2 at 3.07 and 4 at 3.20 Å) and 3 Sr (1 at 3.30 and 2 at 3.99 Å)"}, "lowest_mixture_of_other_formulas": [{"formula": "Ca28Ga11", "space_group": "Imm2", "share_of_atoms": 0.696, "formation_energy_eV_per_atom": -0.362, "structure_is_from": "the Materials Project"}, {"formula": "Sr", "share_of_atoms": 0.189}, {"formula": "Sr8Ga7", "space_group": "P2_13", "share_of_atoms": 0.115, "formation_energy_eV_per_atom": -0.481, "structure_is_from": "the Materials Project"}], "energy_above_that_mixture_meV_per_atom": 26}, "structure": {"cell": {"a": 5.254, "b": 12.6, "c": 8.567}, "sites": [["Sr", "4c", 0, 0.0557, 0.25], ["Ca", "8f", 0, 0.3411, 0.0477], ["Ga", "4c", 0, 0.7942, 0.25]], "relaxed_in": "r²SCAN", "before_relaxation": {"source": "a calculated one from the Alexandria database", "space_group": "Cmcm", "cell": {"a": 5.132, "b": 12.364, "c": 9.084}, "sites": [["Sr", "4c", 0, 0.0563, 0.25], ["Ca", "8f", 0, 0.3437, 0.0546], ["Ga", "4c", 0, 0.7774, 0.25]]}}, "notes_on_the_results": {"notes": ["The magnetic order is undecided, since a rougher run with opposed spins, which are slight within the atomic spheres, ended near or below parallel spins and wasn't followed up. DFT often gives a metal weak moments that the real one lacks, so this one's may not be real."]}, "run_times": {"relaxation_and_ground_state": ["The learned potential PET-MAD, first guess at the structure, which DFT may not use (8 atoms): 12 s on 4 vCPUs (Intel Xeon).", "r²SCAN single point, 6 runs (8 atoms): from 9 s (120 k-points, light settings) to 82 s (120 k-points, spin-polarised, light settings) on 4 vCPUs (AMD EPYC), summing to 2.9 min.", "r²SCAN single point, 4 runs (16 atoms, spin-polarised, light settings): from 13 s to 26 s (both of those: 60 k-points) on 16 vCPUs (AMD EPYC), summing to 77 s.", "r²SCAN relaxation, 5 runs (8 atoms): from 12 s (120 k-points, spin-polarised, 5 steps) to 42 s (320 k-points, spin-polarised, 5 steps) on 16 vCPUs (AMD EPYC), summing to 1.9 min.", "r²SCAN single point with band energies (8 atoms, 320 k-points, bands at 160 k-points, spin-polarised): 23 s on 16 vCPUs (AMD EPYC).", "Together these used 70 vCPU-minutes."]}}